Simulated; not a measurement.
{"film": "Mo", "face": "Mo(321)", "precursor": "Mo(N(CH3)2)4", "co_reactants": ["Al(CH3)3"], "about": "A calculated cycle of thermal atomic layer deposition (ALD), in growth on one face of the film itself, so it says nothing of nucleation on another material. Its values are calculated, and use a measurement only where they say so. The precursor and the process may never have been tried, and volatility wasn't calculated. * marks an adsorbed species, (g) a gas and (s) a solid. Formulas show which atoms are joined, and no multiple bonds.", "caveat": "In rev-vdW-DF2's tests of this slab with Cl, CO and an adatom, a finer k-mesh than the energies' moved an energy of adsorption by up to 0.02 eV (0.9%), a wider cell (where the site was the same) by 0.010 eV (0.5%), and more held layers by 0.007 eV (0.4%), where the percentages are of those energies' mean size.", "series": ["Thermal ALD on Mo(321) with Al(CH3)3, in which the metal's precursor changes", "Thermal ALD on Mo(321) from Mo(N(CH3)2)4, in which the co-reactant changes", "Thermal ALD from Mo(N(CH3)2)4 and Al(CH3)3, in which the film or its face changes"], "conditions": "Mo(N(CH3)2)4 at 10 Pa for 2 s, then Al(CH3)3 at 100 Pa for 10 s, each followed by 5 s in vacuum. Single Al(CH3)3 units are in equilibrium with larger molecules, which are taken to land as such units with no barrier.", "method": {"slab": "The slab was cut from the crystal at rev-vdW-DF2's lattice (a = 3.149 Å), and is 8.2 Å thick, with its lowest 45% of atoms held. It has narrow (110) terraces, between close-packed steps.", "dft": "Plane-wave PAW DFT in our DFT code. Each adsorbed fragment and each step was calculated alone on a slab about 11 to 14 Å wide. Learned potentials proposed poses and paths, and rev-vdW-DF2 gave the structures and the adsorbates' harmonic vibrations. r²SCAN+rVV10, optB88-vdW and RPBE are single points on those. optB88-vdW is close kin to rev-vdW-DF2, so their agreement shows little. RPBE has no dispersion, and can leave a molecule unbound on those structures, which acts as a false barrier to its landing, so its kinetics means little for bulky precursors.", "network": "The steps were listed by rule: the loss of each ligand, the scissions of small fragments, chosen transfers of H and of ligands, and the ways to volatile products. A step outside that list may be faster. A metal complex or silane that any of our cycles doses is taken only in the pose in which it lands, even where a step makes it on the face. Some have a form that is lower by 0.2 to about 2 eV, so such a step can be far too slow. A larger ligand breaks down only by the one or two routes that a rough search with the learned potential PET-MAD found easiest, and takes H in one order. That choice matters: for one Ru precursor, adding other cycles' carbon fragments cut the growth 7 to 600 times, and the precursor's own deposition thousands of times. The co-reactant by itself runs on all this cycle's steps, which depend on the precursor's ligands, so its own deposit, and whether growth counts as self-limited, can differ greatly between cycles on one face.", "rates": "Harmonic transition-state theory, on the adsorbates' own modes less a saddle's lowest, with those under 50 cm⁻¹ raised to that, and ideal gases with their full entropy. There's no tunnelling, and equivalent paths count once. Diffusion and a molecule's landing in its adsorbed state are assumed to have no barrier. An atom joins or leaves a solid, with no barrier, as a bare adatom. On a flat face a lone one usually lies well above the solid, so the last ligand may leave more easily at a real step or island. A metal atom can also do so with one of the face's O, as at a kink, and in a further run with one halogen. Either can give etching, which may or may not be real. Where DFT's layers of a compound film's own elements, or of Al or Zn, gather into islands, atoms also pass straight between those and the solids, which can speed etching as well as growth, though a step's values are a lone adatom's. Other atoms first have to leave theirs.", "simulation": "Our own mean-field rate equations, with 15 sites a nm² and nothing fitted to measurements, ran from the clean face for up to 100 cycles. Residues can go on building up for thousands, so even a growth that isn't marked as still changing may later fall, or stop. By-products never return, one with a metal, Si or B but no C or H leaves no faster than its vapour pressure in that functional allows (where it isn't also a reactant, and the calculated solids and 100 Pa of O2 can make it up; RPBE's is often many powers of ten above the others', and can give false etching), and the face keeps its structure. In a cycle, residues stay on top and block the face, and a solid that their chemical potentials favour is only noted. The precursor was also run by itself, on the steps that all its cycles on this face share, and once more with its metal's carbides, nitrides, oxides and phosphides free to grow and one atomic layer of the film within reach. Any carbon of its own can also become graphite, with no barrier, in a third such run, and in no other. In those three its own O, and its N except on a nitride, are crowded as its other fragments are. No other solid has a surface of its own, so the model can miss the growth of an oxide that ends a real window. The cycles ended sooner only where they repeated exactly, or were very slow to integrate. Any others are marked as still changing if their deposit varied by over 5% plus 0.005 atoms a nm² in the last 30, unless they swing. A swing's mean can depend on the time steps. Bare foreign adatoms that are under 1e-20 a site name no solid, unless the face also holds islands of them, or bare carbon chains.", "crowding": "A fragment's binding weakens as in DFT's layers of it, or of one with the same two or more atoms other than H, and steeply beyond the densest, which a small cell can make too sharp for a large ligand. Any other, and NH3, is raised by the layer's spreading pressure times its van der Waals footprint, and if it's volatile by at most its binding. Any attraction in DFT's layers is left out, unless single atoms gather into islands. A gas with a calculated vapour pressure counts as volatile above 1e-4 Pa, a sharp switch that can itself start or stop the growth. Only this cycle's own layers lend their curves, so another cycle on this face may crowd the same fragment differently. A molecule that may lie on top of the layer takes almost no room, so one that evaporates slowly can pile up past a layer. A metal complex's saddle is raised as its reactants are, and any other by the mean of its two sides. There are no hydrogen bonds between unlike species, so NH3 and H2O are hindered too much. In 5678 of our rev-vdW-DF2 calculations of a fragment or a saddle in a layer of another, made after this rule was chosen, the mean rise was 0.52 eV, and 0.80 eV by this rule, whose mean error was 0.50 eV (77% of the rises' mean size). 40% of those layers were of O, CO, Cl or F, and 75% on pure metals. A full layer can jam, since a step's products need their whole size in it, which can give a false lack of growth. Growth can be very sensitive to those sizes: making one residue 7% smaller cut one cycle's a hundredfold, and giving fragments that differ only in H their own sizes, in place of one, moved some onsets by over 200 K, in several functionals alike. The model also assumes that H crowds only H, that bare metal atoms crowd only each other, that a co-reactant's own O, N, halogen, Si, B, Al or Zn species crowd only each other (but for O beside a halide or oxide precursor), and that all the rest crowd each other. In DFT's layers those groups do crowd each other. The assumption stands in for a real layer's defects and for reactions on top of it, so the groups' amounts can add up to more than a real face holds. One further run has a single group. Where a layer was calculated in two cells, and its lone fragment binds more strongly in the wider one than in the narrower, that gain is left out, as is any smaller repulsion."}, "checks_against_measurements": ["This model missed our pass mark against published processes (70% of each outcome right, and temperatures within 50 K, better than guessing their median and 75% in order). So did an earlier version, whose cases guided its changes. It ran at its own doses, on flat faces, and is fitted to no case, but wasn't built blind to any. Growth counted, self-limited or not, at any temperature that the paper tried, unless one foreign solid stayed favoured. The figures are rev-vdW-DF2's. Its new cases are too few for a pass. Of 6 processes that grew the metal, it grew it in 3, but all of those are just old cases with one more dose. In 6 that grew an oxide or a nitride, it grew no metal, but nothing else either. For 7 precursors, its temperatures of decomposition were a mean 219 K from the published ones (42% of the absolute temperature; +162 K with its sign), or 120 K (23%; +40 K) if their carbon can become graphite, against 85 K for guessing their median. Many of the published ones are only upper bounds, and one is disputed. On the old cases, which are no test of the changes, it grew the metal in 19 of the 24 that did (RPBE in 4, and rev-vdW-DF2 in 2 if every adsorbate crowds every other), and wrongly in 3 of the 11 that didn't. It was off by 78 K (16%; +58 K) in 18 lowest reported temperatures of growth, against 47 K for guessing, and by 267 K (50%; +255 K) in 8 of decomposition, or 126 K (24%; +37 K) with graphite, against 86 K. Temperatures outside 50 to 650 °C count as those ends, and without graphite 9 of the 15 precursors didn't decompose below 650 °C. Most of the processes that grew the metal burn the ligands of Ru, Rh or Ir, and none confirms the model's growth from a chloride, or of a silicide or an aluminide.", "Against the tabulated enthalpies of 26 whole reactions of 12 precursors (halides, carbonyls and RuO₄), for each molecule of precursor, the mean absolute error was 1.57 eV (47% of the mean size) in rev-vdW-DF2, 1.59 (47%) in r²SCAN+rVV10, 1.94 (57%) in optB88-vdW and 1.76 (52%) in RPBE. Every one was too far uphill in every method, so the methods' spread doesn't show this error. VASP repeated three of them in all but RPBE, and was a further 0.05 to 0.36 eV uphill (2% to 13% of the error). In rev-vdW-DF2, 93 differences between them of over 0.3 eV (5.1 on average) were 15% off, and 95% had the right sign. So rev-vdW-DF2 missed our pass mark (0.5 eV and 15%). For 3 that burn two precursors' ligands, the mean absolute error was 5.53 eV (8.9% of the mean size) in rev-vdW-DF2, 4.46 (7.1%) in r²SCAN+rVV10, 5.67 (9.1%) in optB88-vdW and 4.88 (7.8%) in RPBE. So rev-vdW-DF2 missed our pass mark (the same).", "Against 15 barriers of small molecules on Ru, Rh, Ir and NiAl, derived from measurements (three are those of functionals that match molecular beams, one of them RPBE), the mean absolute error was 0.41 eV (46% of the mean size) in rev-vdW-DF2, 0.50 (55%) in r²SCAN+rVV10, 0.35 (39%) in optB88-vdW and 0.16 (18%) in RPBE. On average rev-vdW-DF2 put the 7 from the gas 0.56 eV (77%) too low, the 5 splittings on the surface 0.29 eV (31%) too low and the 3 recombinations 0.28 eV (22%) too high. In rev-vdW-DF2, 29 differences between them of over 0.2 eV (0.87 on average) were 58% off, and 86% had the right sign. So rev-vdW-DF2 missed our pass mark (0.2 eV and 25%, with differences under 50% off and 85% right in sign). RPBE met it. Trends between faces are barely tested. No measured case had a halogen, a precursor or a large ligand, or was on Mo or a silicide.", "Against 9 binding energies of H, O and small molecules on Ru, Rh and Ir, derived from measurements, the mean absolute error was 0.33 eV (29% of the mean size) in rev-vdW-DF2, 0.49 (43%) in r²SCAN+rVV10, 0.33 (29%) in optB88-vdW and 0.29 (25%) in RPBE. In rev-vdW-DF2, all of them were too strong. RPBE's error is mostly that of NH₃ and two alkanes, which it binds too weakly or not at all. In rev-vdW-DF2, 7 differences between them of over 0.2 eV (0.61 on average) were 25% off, and 100% had the right sign. So rev-vdW-DF2 missed our pass mark (0.2 eV and 25%, with differences under 50% off and 85% right in sign). Trends between faces are barely tested. No measured case had a halogen, a precursor or a large ligand, or was on Mo or a compound."], "this_network": {"fragments": 54, "steps": {"with a saddle": 84, "with no saddle on their lowest proposed path": 2, "with an estimated top": 1}, "layers": 14}, "how_steps_are_given": "Each functional's list is the reaction energy and the barrier (electronic, in eV), and log10 of the rate constant per second at 200, 300 and 400 °C. All are for the bare face, and count from reactants that lie apart, so crowding changes them. A rate is the constant times each reactant's coverage, and a landing's is for one site at its dose's pressure. The bonds and the prefactor are rev-vdW-DF2's, and the prefactor goes with the electronic barrier at 300 °C. The lists of fastest steps rank only scissions, chosen transfers and desorption, and not additions or most other reverse steps, which may be faster.", "cycle": {"simulation": "rev-vdW-DF2's at 400 °C", "outcome": "no growth of Mo, with solid C favoured", "route": "A closed route for one unit of film, which doesn't run at any useful rate. It's pieced together from the commonest steps in any of that simulation's cycles, with a preference for taking up a co-reactant and for ordinary by-products. On balance this route takes up no Al(CH3)3.", "net": {"reaction": "Mo(N(CH3)2)4(g) → Mo(s) + 4 CH3NCH2(g) + 2 H2(g)", "electronic energy, and free energy at 200, 300 and 400 °C with each gas at 1 bar, in eV": {"rev-vdW-DF2": [3.22, -0.96, -1.69, -2.42], "r²SCAN+rVV10": [3.72, -0.46, -1.19, -1.92], "optB88-vdW": [3.36, -0.82, -1.55, -2.29], "RPBE": [2.34, -1.84, -2.57, -3.31]}, "agreement": "The functionals agree on the sign at 300 °C, where they differ by up to 1.38 eV, or 79% of its mean size.", "by_other_methods": {"about": "Enthalpy at 298 K, partly from measurement. The gases and the solid's free atoms are in each method, in Gaussians, with rev-vdW-DF2's vibrations. The atoms condense by their elements' measured enthalpies of sublimation (CRC Handbook, 2000), and a compound forms from its elements in rev-vdW-DF2. It has no spin–orbit coupling, whose lowering of a heavy atom would put deposition further downhill. No rate or simulation uses it. Against the tabulated enthalpies of 12 reductions of gaseous halides and oxides by H₂, the mean absolute error was 0.46 eV (20% of the mean size) in ωB97M-V, 0.55 (23%) in ωB97M(2) and 0.35 (15%) in CCSD(T). So ωB97M-V missed our pass mark (0.5 eV and 15%). On the 26 reactions by which the slabs' methods were checked, the mean absolute error was 0.72 eV (21% of the mean size) in ωB97M-V, 0.85 (25%) in ωB97M(2) and 0.32 (9.4%) in CCSD(T). On the 3 that burn ligands, the mean absolute error was 1.68 eV (2.7% of the mean size) in ωB97M-V, 1.68 (2.7%) in ωB97M(2) and 0.32 (2.1%) in CCSD(T) (on the 1 that gave a value). No scored case had Rh or Ir.", "enthalpy_at_25_°C_eV": {"CCSD(T)": 1.97, "ωB97M-V": 1.88, "ωB97M(2)": 2.33}}}, "doses": [{"dose": "Mo(N(CH3)2)4", "sum": "Mo(N(CH3)2)4(g) → Mo(s) + 4 CH3NCH2(g) + 2 H2(g)", "steps": [{"step": "Mo(N(CH3)2)4(g) → Mo(N(CH3)2)4*", "rev-vdW-DF2": [-4.31, 0.0, 3.7, 3.6, 3.6], "r²SCAN+rVV10": [-4.8, 0.0, 3.7, 3.6, 3.6], "optB88-vdW": [-4.26, 0.0, 3.7, 3.6, 3.6], "RPBE": [-0.95, 0.0, 3.7, 2.9, 1.7]}, {"step": "Mo(N(CH3)2)4* → Mo(N(CH3)2)3* + N(CH3)2*", "note": "Its lowest proposed path had no saddle. Any further barrier is the height of a pose on that path over the lowest one.", "rev-vdW-DF2": [-2.25, 0.08, 11.8, 12.0, 12.0], "r²SCAN+rVV10": [-2.41, 0.04, 12.2, 12.3, 12.3], "optB88-vdW": [-2.2, 0.1, 11.6, 11.8, 11.9], "RPBE": [-2.38, 0.15, 11.1, 11.4, 11.5], "log10_prefactor": 12.7}, {"step": "Mo(N(CH3)2)3* → Mo(N(CH3)2)2* + N(CH3)2*", "rev-vdW-DF2": [-1.23, 0.03, 12.6, 12.7, 12.7], "r²SCAN+rVV10": [-1.22, 0.02, 12.6, 12.7, 12.7], "optB88-vdW": [-1.25, 0.02, 12.7, 12.7, 12.7], "RPBE": [-1.6, 0.0, 13.0, 13.1, 13.1], "bonds_at_the_saddle": "Mo–N 2.71 Å", "log10_prefactor": 12.9}, {"step": "Mo(N(CH3)2)2* → Mo(N(CH3)2)* + N(CH3)2*", "rev-vdW-DF2": [-0.42, 0.38, 8.5, 9.2, 9.7], "r²SCAN+rVV10": [-0.48, 0.39, 8.4, 9.2, 9.7], "optB88-vdW": [-0.43, 0.37, 8.6, 9.3, 9.8], "RPBE": [-0.8, 0.37, 8.6, 9.3, 9.8], "bonds_at_the_saddle": "Mo–N 2.56 Å", "log10_prefactor": 12.6}, {"step": "Mo(N(CH3)2)* → Mo* + N(CH3)2*", "rev-vdW-DF2": [-0.37, 0.35, 9.1, 9.7, 10.2], "r²SCAN+rVV10": [-0.36, 0.35, 9.0, 9.7, 10.1], "optB88-vdW": [-0.38, 0.35, 9.0, 9.7, 10.2], "RPBE": [-0.37, 0.43, 8.3, 9.0, 9.6], "bonds_at_the_saddle": "Mo–N 2.53 Å", "log10_prefactor": 12.8}, {"step": "N(CH3)2* → CH3NCH2* + H*", "times": "4", "rev-vdW-DF2": [-0.34, 0.49, 8.8, 9.5, 10.0], "r²SCAN+rVV10": [-0.45, 0.48, 9.0, 9.6, 10.1], "optB88-vdW": [-0.24, 0.56, 8.0, 8.9, 9.5], "RPBE": [-0.16, 0.57, 7.9, 8.8, 9.4], "bonds_at_the_saddle": "C–H 1.56 Å", "log10_prefactor": 13.8}, {"step": "CH3NCH2* → CH3NCH2(g)", "times": "4", "rev-vdW-DF2": [2.66, 2.66, -10.4, -5.5, -2.2], "r²SCAN+rVV10": [2.94, 2.94, -13.4, -8.1, -4.3], "optB88-vdW": [2.58, 2.58, -9.6, -4.9, -1.6], "RPBE": [1.71, 1.71, -0.3, 2.8, 4.9], "log10_prefactor": 17.8}, {"step": "2 H* → H2*", "times": "2", "rev-vdW-DF2": [1.09, 1.13, 1.6, 3.8, 5.3], "r²SCAN+rVV10": [1.22, 1.23, 0.1, 2.6, 4.3], "optB88-vdW": [1.1, 1.15, 1.4, 3.6, 5.1], "RPBE": [1.1, 1.13, 1.5, 3.7, 5.2], "bonds_at_the_saddle": "H–H 1.11 Å", "log10_prefactor": 13.7}, {"step": "H2* → H2(g)", "times": "2", "rev-vdW-DF2": [0.44, 0.44, 10.3, 11.0, 11.5], "r²SCAN+rVV10": [0.57, 0.57, 8.9, 9.9, 10.5], "optB88-vdW": [0.41, 0.41, 10.6, 11.3, 11.8], "RPBE": [0.27, 0.27, 12.1, 12.5, 12.8], "log10_prefactor": 14.9}, {"step": "Mo* → Mo(s)", "reaction_energy_eV": {"rev-vdW-DF2": -0.52, "r²SCAN+rVV10": -0.58, "optB88-vdW": -0.5, "RPBE": -0.5}}]}]}, "competing_reactions": {"fastest_steps_of_each_reactant_and_ligand": {"Mo(N(CH3)2)4*": [{"step": "Mo(N(CH3)2)4* → Mo(N(CH3)2)3* + N(CH3)2*", "values": "as above"}, {"step": "Mo(N(CH3)2)4* → Mo(CH3NCH2)(N(CH3)2)3* + H*", "rev-vdW-DF2": [-0.79, 0.48, 9.2, 9.8, 10.4], "r²SCAN+rVV10": [-0.91, 0.54, 8.6, 9.4, 10.0], "optB88-vdW": [-0.81, 0.52, 8.8, 9.5, 10.1], "RPBE": [-1.17, 0.57, 8.2, 9.1, 9.7], "bonds_at_the_saddle": "C–H 1.45 Å", "log10_prefactor": 14.1}, {"step": "Mo(N(CH3)2)4* + H* → Mo(N(CH3)2)3* + HN(CH3)2*", "note": "Its top isn't a converged saddle, but is held where a learned potential's was.", "rev-vdW-DF2": [-1.05, 0.9, 3.3, 5.0, 6.2], "r²SCAN+rVV10": [-1.07, 1.05, 1.8, 3.8, 5.2], "optB88-vdW": [-0.99, 0.86, 3.8, 5.4, 6.6], "RPBE": [-1.29, 0.81, 4.3, 5.8, 6.9], "log10_prefactor": 13.0}, {"step": "Mo(N(CH3)2)4* → Mo(N(CH3)2)4(g)", "rev-vdW-DF2": [4.31, 4.31, -23.7, -15.8, -10.2], "r²SCAN+rVV10": [4.8, 4.8, -28.9, -20.0, -13.8], "optB88-vdW": [4.26, 4.26, -23.2, -15.3, -9.8], "RPBE": [0.95, 0.95, 12.1, 13.1, 13.1], "log10_prefactor": 22.2}], "Al(CH3)3*": [{"step": "Al(CH3)3* → Al(CH3)2* + CH3*", "note": "Its lowest proposed path had no saddle. Any further barrier is the height of a pose on that path over the lowest one.", "rev-vdW-DF2": [-0.74, 0.01, 12.8, 12.8, 12.9], "r²SCAN+rVV10": [-0.79, 0.0, 13.0, 13.1, 13.1], "optB88-vdW": [-0.7, 0.04, 12.4, 12.6, 12.6], "RPBE": [-0.83, 0.11, 11.7, 12.0, 12.1], "log10_prefactor": 12.9}, {"step": "Al(CH3)3* → Al(CH3)3(g)", "rev-vdW-DF2": [2.46, 2.46, -7.7, -3.2, -0.1], "r²SCAN+rVV10": [2.84, 2.84, -11.7, -6.5, -2.9], "optB88-vdW": [2.37, 2.37, -6.7, -2.4, 0.6], "RPBE": [1.29, 1.29, 4.8, 7.1, 8.7], "log10_prefactor": 18.4}], "N(CH3)2*": [{"step": "N(CH3)2* → CH3NCH2* + H*", "values": "as above"}], "CH3*": [{"step": "CH3* → CH2* + H*", "rev-vdW-DF2": [-0.08, 0.7, 6.5, 7.5, 8.3], "r²SCAN+rVV10": [-0.16, 0.75, 6.0, 7.1, 8.0], "optB88-vdW": [-0.02, 0.82, 5.3, 6.5, 7.5], "RPBE": [0.04, 0.94, 4.0, 5.5, 6.5], "bonds_at_the_saddle": "C–H 1.53 Å", "log10_prefactor": 13.7}, {"step": "CH3* → CH3(g)", "rev-vdW-DF2": [2.82, 2.82, -12.9, -7.9, -4.4], "r²SCAN+rVV10": [2.82, 2.82, -13.0, -8.0, -4.4], "optB88-vdW": [2.76, 2.76, -12.3, -7.4, -3.9], "RPBE": [2.34, 2.34, -7.9, -3.7, -0.8], "log10_prefactor": 16.9}]}, "the_precursor_alone": {"about": "One dose and purge of the precursor on the clean face at 400 °C, in rev-vdW-DF2's simulation.", "gases_given_off_less_taken_up_per_nm2": {"H2(g)": 13, "N2(g)": 1.8, "Mo(N(CH3)2)4(g)": -1.1, "CH3NCH2(g)": 0.16}, "left_on_each_nm2": {"C*": 6.6, "C2*": 1.0, "N*": 0.73}, "one_of_its_routes": "Mo(N(CH3)2)4(g) → Mo(s) + 12 H2(g) + 2 N2(g) + 8 C*", "steps": [{"step": "Mo(N(CH3)2)4(g) → Mo(N(CH3)2)4*", "values": "as above"}, {"step": "Mo(N(CH3)2)4* → Mo(N(CH3)2)3* + N(CH3)2*", "values": "as above"}, {"step": "Mo(N(CH3)2)3* → Mo(N(CH3)2)2* + N(CH3)2*", "values": "as above"}, {"step": "Mo(N(CH3)2)2* → Mo(N(CH3)2)* + N(CH3)2*", "values": "as above"}, {"step": "Mo(N(CH3)2)* → Mo* + N(CH3)2*", "values": "as above"}, {"step": "N(CH3)2* → CH3NCH2* + H*", "times": "4", "values": "as above"}, {"step": "CH3NCH2* → CH3NCH* + H*", "times": "4", "rev-vdW-DF2": [-0.47, 0.46, 9.3, 10.0, 10.5], "r²SCAN+rVV10": [-0.57, 0.52, 8.7, 9.5, 10.1], "optB88-vdW": [-0.45, 0.49, 9.1, 9.8, 10.3], "RPBE": [-0.41, 0.46, 9.4, 10.1, 10.6], "bonds_at_the_saddle": "C–H 1.51 Å", "log10_prefactor": 14.1}, {"step": "CH3NCH* → CH3NC* + H*", "times": "4", "rev-vdW-DF2": [-0.43, 0.51, 9.2, 9.9, 10.5], "r²SCAN+rVV10": [-0.47, 0.58, 8.6, 9.4, 10.0], "optB88-vdW": [-0.44, 0.56, 8.7, 9.5, 10.1], "RPBE": [-0.43, 0.58, 8.5, 9.3, 10.0], "bonds_at_the_saddle": "C–H 1.48 Å", "log10_prefactor": 14.4}, {"step": "CH3NC* → CH3N* + C*", "times": "4", "rev-vdW-DF2": [-0.62, 0.8, 4.9, 6.3, 7.3], "r²SCAN+rVV10": [-0.72, 0.84, 4.5, 6.0, 7.1], "optB88-vdW": [-0.63, 0.8, 4.9, 6.3, 7.3], "RPBE": [-0.6, 0.84, 4.5, 6.0, 7.1], "bonds_at_the_saddle": "C–N 1.98 Å", "log10_prefactor": 13.4}, {"step": "CH3N* → CH2N* + H*", "times": "4", "rev-vdW-DF2": [-0.59, 0.46, 8.6, 9.2, 9.7], "r²SCAN+rVV10": [-0.7, 0.48, 8.4, 9.1, 9.5], "optB88-vdW": [-0.48, 0.54, 7.8, 8.5, 9.1], "RPBE": [-0.28, 0.62, 6.9, 7.8, 8.4], "bonds_at_the_saddle": "C–H 1.59 Å", "log10_prefactor": 13.3}, {"step": "CH2N* → HCN* + H*", "times": "4", "rev-vdW-DF2": [-0.39, 0.65, 7.8, 8.8, 9.5], "r²SCAN+rVV10": [-0.5, 0.7, 7.2, 8.3, 9.1], "optB88-vdW": [-0.4, 0.72, 7.1, 8.2, 9.0], "RPBE": [-0.55, 0.71, 7.2, 8.3, 9.1], "bonds_at_the_saddle": "C–H 1.57 Å", "log10_prefactor": 14.5}, {"step": "HCN* → CN* + H*", "times": "4", "rev-vdW-DF2": [-0.42, 0.55, 9.0, 9.8, 10.3], "r²SCAN+rVV10": [-0.51, 0.55, 9.0, 9.8, 10.3], "optB88-vdW": [-0.43, 0.61, 8.3, 9.2, 9.9], "RPBE": [-0.35, 0.68, 7.5, 8.6, 9.3], "bonds_at_the_saddle": "C–H 1.46 Å", "log10_prefactor": 14.6}, {"step": "CN* → C* + N*", "times": "4", "rev-vdW-DF2": [-0.22, 1.1, 1.3, 3.3, 4.7], "r²SCAN+rVV10": [-0.23, 1.22, 0.1, 2.3, 3.9], "optB88-vdW": [-0.23, 1.1, 1.4, 3.4, 4.8], "RPBE": [-0.24, 1.14, 1.0, 3.0, 4.5], "bonds_at_the_saddle": "C–N 2.05 Å", "log10_prefactor": 13.0}, {"step": "2 H* → H2*", "times": "12", "values": "as above"}, {"step": "H2* → H2(g)", "times": "12", "values": "as above"}, {"step": "2 N* → N2*", "times": "2", "rev-vdW-DF2": [1.49, 1.7, -5.1, -2.0, 0.3], "r²SCAN+rVV10": [1.68, 1.91, -7.3, -3.8, -1.3], "optB88-vdW": [1.53, 1.74, -5.5, -2.3, 0.0], "RPBE": [1.61, 1.84, -6.6, -3.2, -0.8], "bonds_at_the_saddle": "N–N 1.72 Å", "log10_prefactor": 13.0}, {"step": "N2* → N2(g)", "times": "2", "rev-vdW-DF2": [1.91, 1.91, -3.3, 0.2, 2.6], "r²SCAN+rVV10": [2.03, 2.03, -4.6, -0.9, 1.7], "optB88-vdW": [1.79, 1.79, -2.1, 1.2, 3.5], "RPBE": [0.99, 0.99, 6.4, 8.2, 9.5], "log10_prefactor": 17.0}, {"step": "Mo* → Mo(s)", "values": "as above"}]}, "by_thermodynamics": {"about": "Each reactant's most favourable overall reaction by itself or with the film, whatever its rate, among the calculated solids and this network's gases, by rev-vdW-DF2's free energy at 300 °C.", "Mo(N(CH3)2)4": {"reaction": "23 Mo(s) + Mo(N(CH3)2)4(g) → 8 Mo2C(s) + 4 Mo2N(s) + 12 H2(g)", "electronic energy, and free energy at 200, 300 and 400 °C with each gas at 1 bar, in eV": {"rev-vdW-DF2": [-6.61, -15.47, -16.73, -18.03], "r²SCAN+rVV10": [-4.98, -13.84, -15.09, -16.4], "optB88-vdW": [-6.14, -14.99, -16.25, -17.55], "RPBE": [-2.38, -11.24, -12.49, -13.79]}, "agreement": "The functionals agree on the sign at 300 °C, where they differ by up to 4.24 eV, or 28% of its mean size."}, "Al(CH3)3": {"reaction": "9 Mo(s) + Al(CH3)3(g) → Mo3Al(s) + 3 Mo2C(s) + 9/2 H2(g)", "electronic energy, and free energy at 200, 300 and 400 °C with each gas at 1 bar, in eV": {"rev-vdW-DF2": [-1.52, -3.78, -4.08, -4.39], "r²SCAN+rVV10": [-1.05, -3.31, -3.6, -3.91], "optB88-vdW": [-1.21, -3.47, -3.77, -4.08], "RPBE": [-0.38, -2.64, -2.94, -3.25]}, "agreement": "The functionals agree on the sign at 300 °C, where they differ by up to 1.14 eV, or 32% of its mean size."}}, "decomposition_in_the_gas": {"method": "Single points in Gaussian bases in our DFT code, on PBE0-D3(BJ) structures, for the single steps that a search with the learned potential OrbMol-v2 found likeliest. Saddles have transition-state theory's rates, and bonds that break without one a ceiling, from rejoining at every collision. The rates are for 10 Pa of the vapour in 100 Pa of N2, and are forward ones alone, so less is lost where the products rejoin. Surfaces, chains and routes of several steps aren't counted, and can be far faster. Against 5 measured rates of silanes' and aluminium alkyls' eliminations at high pressure, the rates were off by a mean factor of 18.1 in ωB97M-V, 19.8 in PBE0-D3(BJ) and 86.0 in r²SCAN-D4. As free-energy barriers, in ωB97M-V, 8 differences between them of over 0.2 eV (0.68 on average) were 29% off, and 100% had the right sign. So ωB97M-V missed our pass mark (tenfold, with differences under 50% off and 85% right in sign). No transition metal's rate was checked, nor the slowing at low pressure. These rates aren't in the simulation.", "Mo(N(CH3)2)4": {"fastest_at_400_°C": "Mo(N(CH3)2)4 → Mo(N(CH3)2)3(CH3N) + CH3", "log10 of a ceiling on the calculated channels' forward rate per second at 200, 300 and 400 °C": {"ωB97M-V": [-1.0, 2.5, 5.1], "PBE0-D3(BJ)": [0.7, 4.1, 6.2], "r²SCAN-D4": [4.8, 6.6, 6.8], "ωB97M(2)": [0.7, 4.1, 6.2]}}, "Al(CH3)3": {"fastest_at_400_°C": "Al(CH3)3 → Al(CH3)2 + CH3", "log10 of a ceiling on the calculated channels' forward rate per second at 200, 300 and 400 °C": {"ωB97M-V": [-21.6, -14.8, -9.9], "PBE0-D3(BJ)": [-18.9, -12.6, -8.1], "r²SCAN-D4": [-17.6, -11.4, -7.1], "ωB97M(2)": [-21.1, -14.3, -9.6], "CCSD(T)": [-20.3, -13.7, -9.0]}}}}, "simulated_growth": {"about": "Simulated every 25 °C. Growth is the metal's atoms a nm² in the last cycle, and counts from 0.15. It's unlimited, as in chemical vapour deposition, if it's over 30 or if a dose of the precursor by itself still deposits over a quarter as much after 200 to 1,900 s of it, on the shared steps, which lack any traps or routes that this cycle's add. That deposit may then still be changing, by tenfold or more. What one reactant deposits otherwise is named at about that share, and etching is a net loss of the metal. Such rates assume an endless supply of gas. Self-limited growth needn't be saturated, since the cycle may clear the residues that stop a reactant by itself. A window is where growth is self-limited, the metal's share of the deposit is within 9 at.% of the film's, the precursor doesn't go on depositing with its residues, and no foreign solid is named. One is named only if it's favoured at the end of every dose (in unlimited growth, of the precursor's), among the elements and the incomplete set of compounds, nearly all binary, that were calculated. The face also has to hold over one atom a nm² of each of its foreign elements, even if only in whole ligands, so a solid may be favoured within a window too. Of several, the one that gains most for each of its atoms is named, though another may be more stable. All four functionals put every checked deposition from a halide, a carbonyl or RuO4 too far uphill, by about half of its enthalpy's mean size, so a lack of growth, or etching, may be false even where they agree.", "doubt": "In the model all sites are alike, and each fragment and top has the best place that was found, so on this face every site can act as the step's edge, and the terraces have no paths of their own. The precursor's carbon has no sink in the model's main runs, so any that stays shuts the face, and limits the growth by assumption. A lack of deposition by the precursor alone, or a window's upper end, is therefore no sign that it's stable. In the other limit, if its carbon can also become graphite with no barrier, which may be too easy, the precursor alone first goes on depositing at 300 °C in rev-vdW-DF2. Only bare C atoms and chains become graphite, so any other fragments can jam the face, and delay that by over 100 K. Near or below the simulated amounts of C*, DFT's layers rebuild the face or react, so their saturation is unsure, and a real face may go on reacting.", "rev-vdW-DF2": {"outcomes": {"50 to 475 °C": "no growth of Mo, with solid C favoured", "500 to 525 °C": "no growth of Mo, with solid C favoured; the co-reactant by itself, from the clean face, goes on depositing its own metal", "550 to 650 °C": "the cycles deposit an excess of the co-reactant's metal, with solid C favoured; the co-reactant by itself, from the clean face, goes on depositing its own metal"}, "°C": [100, 150, 200, 250, 300, 350, 400], "Mo in a cycle": [0, 0, 0, 0, 0, 0, 0], "Al in a cycle": [0, 0, 0, 0, 0, 0, 0.033], "Mo from the precursor alone, with no sink for its carbon": [0, 0, 0, 0, 0.0058, 0, 0], "Mo from the precursor alone, if its residues can form solids, and its carbon graphite, with no barrier": [0, 0, 0, 0.085, 0.35, 1.7, 6.3], "still_changing_in_the_last_cycle": "400 and 450 to 650 °C", "C left in broken ligands by its first dose": [8.8, 8.4, 7.7, 7.0, 6.6, 7.2, 8.6], "at_400_°C_where_the_cycles_give_no_growth": {"left_on_each_nm2": {"Al*": 16, "C2*": 8.3, "Al(CH3)*": 8.1, "C*": 0.17}}}, "r²SCAN+rVV10": {"outcomes": {"50 to 150 °C": "no growth of Mo, with solid C favoured", "175 to 250 °C": "no growth of Mo, with solid AlN favoured", "275 to 450 °C": "no growth of Mo, with solid C favoured", "475 to 500 °C": "no growth of Mo, with solid C favoured; the co-reactant by itself, from the clean face, goes on depositing its own metal", "525 to 650 °C": "the cycles deposit an excess of the co-reactant's metal, with solid C favoured; the co-reactant by itself, from the clean face, goes on depositing its own metal"}, "°C": [100, 150, 200, 250, 300, 350, 400], "Mo in a cycle": [0, 0, 0, 0, 0, 0, 0], "Al in a cycle": [0, 0, 0, 0, 0, 0.023, 0.12], "Mo from the precursor alone, with no sink for its carbon": [0, 0, 0, 0, 0, 0, 0], "Mo from the precursor alone, if its residues can form solids, and its carbon graphite, with no barrier": [0, 0, 0.0085, 0.013, 0.19, 0.8, 3.7], "still_changing_in_the_last_cycle": "400 to 650 °C", "C left in broken ligands by its first dose": [9.2, 9.1, 8.7, 7.8, 7.3, 6.9, 8.0], "at_400_°C_where_the_cycles_give_no_growth": {"left_on_each_nm2": {"Al*": 16, "Al(CH3)*": 8.1, "C2*": 7.9, "C*": 0.12}}}, "optB88-vdW": {"outcomes": {"50 to 450 °C": "no growth of Mo, with solid C favoured", "475 °C": "no growth of Mo, with solid C favoured; the co-reactant by itself, from the clean face, goes on depositing its own metal", "500 to 650 °C": "the cycles deposit an excess of the co-reactant's metal, with solid C favoured; the co-reactant by itself, from the clean face, goes on depositing its own metal"}, "°C": [100, 150, 200, 250, 300, 350, 400], "Mo in a cycle": [0, 0, 0, 0, 0, 0, 0], "Al in a cycle": [0, 0, 0, 0, 0, 0, 0.053], "Mo from the precursor alone, with no sink for its carbon": [0, 0, 0, 0, 0.016, 0.0066, 0], "Mo from the precursor alone, if its residues can form solids, and its carbon graphite, with no barrier": [0, 0.0097, 0, 0.044, 0.21, 1.2, 5.7], "still_changing_in_the_last_cycle": "450 to 650 °C", "C left in broken ligands by its first dose": [8.6, 8.3, 7.6, 6.7, 6.5, 6.7, 8.0], "at_400_°C_where_the_cycles_give_no_growth": {"left_on_each_nm2": {"Al*": 16, "Al(CH3)*": 8.1, "C2*": 7.7, "C*": 0.22}}}, "RPBE": {"outcomes": {"50 to 350 °C": "no growth of Mo, with solid C favoured", "375 to 400 °C": "no growth of Mo, with solid C favoured; the co-reactant by itself, from the clean face, goes on depositing its own metal", "425 to 650 °C": "the cycles deposit an excess of the co-reactant's metal, with solid C favoured; the co-reactant by itself, from the clean face, goes on depositing its own metal"}, "°C": [100, 150, 200, 250, 300, 350, 400], "Mo in a cycle": [0, 0, 0, 0, 0, 0, 0], "Al in a cycle": [0, 0, 0, 0, 0.032, 0.21, 0.81], "Mo from the precursor alone, with no sink for its carbon": [0, 0, 0, 0, 0, 0, 0], "Mo from the precursor alone, if its residues can form solids, and its carbon graphite, with no barrier": [0, 0, 0, 0, 0, 0, 0], "atoms from Al(CH3)3 alone, in one dose after a long exposure of the clean face": [0, 0, 0, 0, 0.021, 0.092, 0.3], "still_changing_in_the_last_cycle": "350 to 650 °C", "C left in broken ligands by its first dose": [5.4, 5.2, 4.9, 4.8, 4.6, 4.5, 4.4], "at_400_°C_where_the_cycles_give_no_growth": {"left_on_each_nm2": {"Al*": 14, "Al(CH3)*": 6.4, "C2*": 5.8, "C*": 1.1}}}, "rev-vdW-DF2, if every adsorbate crowds every other": {"50 to 100 °C": "no growth of Mo, with solid C favoured; the precursor by itself deposits more if its residues can form Mo2C", "125 °C": "no growth of Mo, with solid C favoured; the precursor by itself deposits more if its residues can form MoC", "150 to 250 °C": "no growth of Mo, with solid C favoured; the precursor by itself deposits more if its residues can form Mo2C", "275 to 650 °C": "no growth of Mo, with solid C favoured; the precursor by itself deposits more if its residues can form MoC"}}, "one_simulated_cycle": {"about": "Cycle 100 of rev-vdW-DF2's simulation at 400 °C, on each nm². Only the largest amounts are given.", "doses": [{"dose": "Mo(N(CH3)2)4", "gases_given_off_less_taken_up": {}, "left_after_its_purge": {"Al*": 16, "C2*": 8.3, "Al(CH3)*": 8.1, "C*": 0.17}}, {"dose": "Al(CH3)3", "gases_given_off_less_taken_up": {"CH3(g)": 0.09, "Al(CH3)3(g)": -0.033}, "left_after_its_purge": {"Al*": 16, "C2*": 8.3, "Al(CH3)*": 8.1, "C*": 0.17}}]}, "simulated_window_up_to_400_°C": {"rev-vdW-DF2": "none", "r²SCAN+rVV10": "none", "optB88-vdW": "none", "RPBE": "none", "agreement": "No functional has one.", "rev-vdW-DF2, if every adsorbate crowds every other": "none"}}